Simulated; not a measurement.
{"material": "amorphous SiO₂/largely crystalline HfO₂ with an oxide layer of Ag", "family": "dipole layers between amorphous silica and largely crystalline hafnia", "design": {"dopant": "Ag", "codopant": null, "share": 50}, "added_cations_1e14_per_cm2": {"Ag": 7.26}, "method": "Learned potentials made this structure. NEP89 quenched the two films, and PET-MAD relaxed them, and then, with every mass set to 25 u, melted the middle of the stack at 5000 K, held it at 3200 K for 4.5 ps, cooled it to 1400 K in 9 ps and then to 100 K, and relaxed it. r²SCAN at 500 eV (PAW, Γ point, dipole correction) then relaxed it for up to 12 steps, towards 0.12 eV/Å. Atoms tagged 0 stayed where the potentials put them, and those tagged 2 moved as one body. The undoped stacks' and crystalline oxides' values were calculated beforehand in the DFT code, with the same PAW files. A threshold shift is the vacuum step of a blank, which is the same stack with a layer of HfO₂, less this stack's.", "check_against_measurements": "This method missed its check: for six elements, differences between mean shifts were 0.32 V off, where 0.25 was allowed and predicting no change gives 0.44. That supports a large change's direction, and not its size. The other quantities are unchecked. No measured shift was compared for Ag.", "limits": "There is no silicon channel, gate metal or fixed charge, and the layer was put at the interface by hand. The potentials have no explicit long-range electrostatics. PET-MAD's energies favour large dipoles more than r²SCAN's do, so it probably exaggerates differences between layers. The slab's free faces can set its gap. The melt's height is fixed by an assumed volume for each oxide, which the added thickness mostly repeats.", "note": "This is one small glass. Its step scatters from glass to glass by 0.6 to 1.2 V, depending on the layer, so only the mean of many is a prediction. A state's shares are as the DFT code divides it among the atoms, and another division would give other shares.", "zero_of_the_shifts": "The blank only adds HfO₂ to HfO₂, which should shift nothing, yet its vacuum step lies 0.26 ± 0.05 V from that of the stack with no layer, for an unknown cause. So the zero of these shifts is unsure by about that much, and those from the blank were mostly more negative than the measured ones.", "threshold_shift_of_all_cells_V": {"mean": -0.943, "standard_error": 0.082, "cells": 121, "mean_from_the_stack_with_no_layer": -0.669}, "r2SCAN": {"vacuum_step_hafnia_less_silica_eV": -0.251, "slab_gap_eV": 2.573, "highest_filled_state_shares": {"O": 0.42, "Si": 0.0, "Hf": 0.02, "Ag": 0.55}, "lowest_empty_state_shares": {"O": 0.47, "Si": 0.08, "Hf": 0.03, "Ag": 0.42}, "threshold_shift_V": -1.32, "largest_force_left_eV_per_angstrom": 0.647, "dopants": {"Ag": {"effective_coordination_number": 2.99, "oxygen_bond_angstrom": 2.264, "share_of_its_oxygens_on_Si": 0.63, "share_of_its_oxygens_on_Hf": 0.42}}, "Si_O_Si_bridges": 44, "oxygens_on_one_Si": 8, "O_O_bonds": 0}, "structure_from_the_learned_potentials": {"cell_angstrom": [10.5, 10.5, 28.0], "elements": "O Si Si O O Si Si O O Si O O O O O O Si Si O O O O O Si O O O O O Si O O Si Si Si O O O O O Si O Si O O Si O Si O O O O O O Si Si Si O Si O Si O O O O O Si Si Si O O O O O O O Hf O O Hf Hf O Hf O Hf O O Hf O O O Hf O O Hf O Hf O O Hf O O O O Hf O O O Hf Hf O O O Hf O Hf O Hf O O O Hf O Hf O Hf O O O Hf O O Hf O O Hf O Hf O O O Hf O O Ag Ag Ag Ag O Ag O O Ag Ag O Ag", "tags": "011101101001001000001100111100000101100011010011010001100011010011011000122121121211212112122221111211222212211222212111211221121211122122112122111111111111", "positions_angstrom": [[3.617, 1.126, 7.16], [7.81, 2.931, 10.472], [7.241, 2.114, 13.313], [8.367, 1.446, 10.042], [2.63, 7.328, 5.333], [4.842, 7.588, 12.598], [3.469, 0.356, 10.73], [6.095, 4.151, 5.57], [5.796, 8.866, 13.033], [1.507, 3.139, 5.956], [9.418, 0.23, 5.787], [1.947, 8.069, 9.863], [2.141, 4.634, 5.717], [0.182, 6.115, 5.779], [6.264, 2.978, 9.928], [10.441, 2.784, 5.623], [6.279, 2.517, 5.76], [1.749, 6.162, 6.109], [7.219, 9.412, 6.638], [8.988, 1.961, 7.71], [4.257, 9.504, 10.104], [5.708, 2.619, 13.522], [2.459, 2.173, 5.059], [8.832, 9.543, 6.739], [4.952, 6.447, 13.694], [3.216, 7.932, 12.314], [0.598, 5.162, 10.121], [9.588, 6.659, 13.689], [9.32, 8.074, 6.343], [2.61, 7.685, 8.428], [4.846, 8.746, 6.1], [6.202, 2.205, 7.359], [6.778, 5.261, 6.56], [7.302, 9.492, 13.32], [9.443, 6.507, 6.715], [0.43, 0.998, 9.516], [4.199, 1.189, 11.908], [1.699, 2.822, 7.551], [9.465, 6.393, 8.346], [7.808, 2.2, 5.308], [9.553, 7.498, 12.321], [5.354, 7.252, 11.048], [3.26, 8.761, 5.876], [8.623, 4.251, 9.912], [5.09, 1.649, 5.044], [9.194, 1.832, 6.085], [3.1, 1.453, 9.6], [1.958, 8.531, 11.424], [9.324, 9.931, 8.238], [9.115, 6.688, 10.954], [3.969, 6.852, 8.742], [2.619, 8.9, 7.354], [6.53, 4.688, 8.06], [0.54, 8.148, 12.09], [4.134, 2.328, 13.135], [3.077, 2.262, 8.187], [6.088, 8.315, 7.006], [6.265, 6.781, 6.516], [9.594, 5.584, 9.808], [2.173, 10.151, 11.479], [3.602, 1.123, 5.529], [3.505, 3.748, 12.7], [8.343, 5.433, 6.216], [1.749, 6.509, 7.716], [7.256, 0.543, 12.859], [8.391, 8.682, 12.339], [5.746, 3.326, 8.437], [9.484, 0.982, 8.925], [4.84, 7.979, 9.712], [5.972, 8.356, 8.639], [3.092, 10.142, 5.026], [4.138, 3.494, 8.287], [6.696, 0.63, 17.106], [0.216, 7.854, 20.95], [0.264, 9.605, 22.905], [6.764, 8.201, 17.133], [1.63, 9.604, 21.43], [9.671, 7.905, 16.634], [9.228, 0.952, 16.876], [6.879, 2.597, 21.449], [0.044, 7.942, 18.73], [5.468, 0.852, 20.96], [8.306, 2.84, 16.607], [3.84, 1.247, 18.064], [9.471, 4.348, 22.541], [1.783, 7.912, 17.646], [8.323, 9.601, 22.97], [10.44, 4.473, 18.869], [4.357, 9.374, 18.73], [7.99, 4.347, 21.162], [9.312, 4.559, 16.229], [6.879, 6.098, 21.448], [3.066, 9.602, 22.965], [8.325, 6.101, 22.97], [1.63, 2.603, 21.428], [6.782, 9.6, 19.397], [5.749, 7.85, 18.775], [3.408, 9.428, 15.9], [1.592, 6.171, 15.642], [6.882, 9.599, 21.444], [1.292, 9.75, 19.298], [4.433, 6.571, 17.865], [5.509, 2.597, 22.921], [5.463, 4.346, 20.962], [1.629, 6.104, 21.43], [2.745, 7.854, 21.146], [1.276, 4.269, 17.335], [7.994, 7.849, 21.157], [9.469, 7.85, 22.54], [5.665, 4.383, 18.664], [6.614, 6.039, 19.331], [5.465, 7.843, 20.962], [8.324, 2.597, 22.974], [9.471, 0.85, 22.539], [5.51, 6.095, 22.921], [2.725, 9.791, 17.67], [0.214, 4.352, 20.949], [5.638, 0.676, 18.816], [1.567, 5.969, 19.3], [9.349, 9.577, 18.595], [0.266, 2.603, 22.906], [2.432, 2.61, 17.672], [6.369, 2.582, 19.29], [4.212, 4.351, 22.543], [5.508, 9.599, 22.912], [2.549, 5.992, 17.541], [9.549, 6.187, 18.733], [2.747, 0.851, 21.144], [9.333, 2.814, 18.542], [4.212, 7.85, 22.543], [3.779, 4.115, 17.997], [6.592, 3.934, 16.937], [10.364, 0.874, 18.641], [2.743, 4.356, 21.146], [0.265, 6.101, 22.907], [8.158, 9.599, 16.792], [0.218, 0.857, 20.948], [4.214, 0.85, 22.541], [1.369, 0.9, 17.24], [1.376, 2.561, 19.313], [7.996, 0.85, 21.154], [10.099, 6.278, 15.591], [3.067, 2.602, 22.957], [3.066, 6.104, 22.962], [2.742, 5.039, 14.252], [4.94, 7.811, 15.632], [2.134, 4.688, 11.469], [5.066, 0.854, 15.654], [8.014, 2.405, 14.683], [2.675, 10.108, 13.975], [7.818, 9.381, 14.82], [3.419, 1.75, 14.46], [0.644, 3.0, 10.021], [5.802, 4.993, 15.135], [7.853, 2.985, 12.081], [8.154, 8.811, 9.938]]}, "structure_after_r2SCAN": {"cell_angstrom": [10.5, 10.5, 28.0], "elements": "O Si Si O O Si Si O O Si O O O O O O Si Si O O O O O Si O O O O O Si O O Si Si Si O O O O O Si O Si O O Si O Si O O O O O O Si Si Si O Si O Si O O O O O Si Si Si O O O O O O O Hf O O Hf Hf O Hf O Hf O O Hf O O O Hf O O Hf O Hf O O Hf O O O O Hf O O O Hf Hf O O O Hf O Hf O Hf O O O Hf O Hf O Hf O O O Hf O O Hf O O Hf O Hf O O O Hf O O Ag Ag Ag Ag O Ag O O Ag Ag O Ag", "tags": "011101101001001000001100111100000101100011010011010001100011010011011000122121121211212112122221111211222212211222212111211221121211122122112122111111111111", "positions_angstrom": [[3.617, 1.126, 7.16], [7.8, 2.903, 10.43], [7.264, 1.928, 13.185], [8.37, 1.423, 10.028], [2.63, 7.328, 5.333], [4.872, 7.513, 12.455], [3.365, 0.291, 10.733], [6.095, 4.151, 5.57], [5.856, 8.761, 12.908], [1.507, 3.139, 5.956], [9.418, 0.23, 5.787], [1.885, 8.011, 9.835], [2.141, 4.634, 5.717], [0.182, 6.115, 5.779], [6.251, 2.944, 9.906], [10.441, 2.784, 5.623], [6.279, 2.517, 5.76], [1.749, 6.162, 6.109], [7.219, 9.412, 6.638], [8.988, 1.961, 7.71], [4.204, 9.484, 10.078], [5.695, 2.254, 13.575], [2.459, 2.173, 5.059], [8.832, 9.543, 6.739], [4.963, 6.257, 13.394], [3.261, 7.859, 12.166], [0.66, 5.051, 9.995], [9.375, 6.438, 13.583], [9.32, 8.074, 6.343], [2.61, 7.685, 8.428], [4.846, 8.746, 6.1], [6.202, 2.205, 7.359], [6.778, 5.261, 6.56], [7.383, 9.392, 13.102], [9.443, 6.507, 6.715], [0.435, 0.962, 9.495], [4.042, 1.035, 11.996], [1.699, 2.822, 7.551], [9.465, 6.393, 8.346], [7.808, 2.2, 5.308], [9.539, 7.334, 12.276], [5.433, 7.211, 10.934], [3.26, 8.761, 5.876], [8.656, 4.169, 9.835], [5.09, 1.649, 5.044], [9.194, 1.832, 6.085], [3.105, 1.445, 9.61], [1.924, 8.433, 11.411], [9.324, 9.931, 8.238], [9.173, 6.546, 10.889], [3.969, 6.852, 8.742], [2.619, 8.9, 7.354], [6.53, 4.688, 8.06], [0.557, 7.963, 12.13], [4.115, 2.272, 13.114], [3.077, 2.262, 8.187], [6.088, 8.315, 7.006], [6.265, 6.781, 6.516], [9.651, 5.487, 9.746], [2.048, 10.067, 11.412], [3.602, 1.123, 5.529], [3.725, 3.683, 12.462], [8.343, 5.433, 6.216], [1.749, 6.509, 7.716], [7.27, 0.417, 12.555], [8.435, 8.562, 12.128], [5.746, 3.326, 8.437], [9.482, 0.968, 8.92], [4.83, 7.985, 9.685], [5.972, 8.356, 8.639], [3.092, 10.142, 5.026], [4.138, 3.494, 8.287], [6.857, 0.537, 16.488], [0.48, 7.562, 20.208], [0.528, 9.313, 22.163], [6.975, 7.756, 16.446], [1.894, 9.311, 20.688], [9.85, 7.901, 16.157], [9.401, 0.605, 16.431], [7.143, 2.304, 20.707], [0.37, 7.725, 18.06], [5.732, 0.559, 20.218], [8.232, 2.361, 16.425], [4.006, 0.944, 17.385], [9.735, 4.055, 21.799], [2.131, 7.63, 16.985], [8.587, 9.309, 22.228], [10.663, 4.016, 18.047], [4.606, 9.079, 17.991], [8.254, 4.054, 20.42], [9.416, 4.082, 16.157], [7.143, 5.805, 20.706], [3.33, 9.309, 22.222], [8.589, 5.808, 22.228], [1.894, 2.31, 20.685], [7.063, 9.334, 18.554], [5.958, 7.515, 18.086], [3.471, 9.308, 15.057], [1.377, 5.977, 15.167], [7.146, 9.306, 20.702], [1.632, 9.498, 18.584], [4.631, 6.152, 17.35], [5.773, 2.304, 22.179], [5.728, 4.054, 20.22], [1.893, 5.811, 20.688], [3.009, 7.562, 20.404], [1.49, 3.907, 16.528], [8.258, 7.556, 20.415], [9.733, 7.557, 21.798], [5.736, 4.186, 17.994], [6.9, 5.754, 18.62], [5.729, 7.55, 20.22], [8.588, 2.304, 22.232], [9.735, 0.558, 21.797], [5.774, 5.803, 22.179], [2.955, 9.508, 16.95], [0.478, 4.06, 20.207], [5.759, 0.426, 18.132], [1.803, 5.615, 18.587], [9.636, 9.328, 18.24], [0.53, 2.31, 22.164], [2.702, 2.284, 16.623], [6.629, 2.334, 18.508], [4.476, 4.058, 21.8], [5.772, 9.307, 22.169], [2.71, 5.622, 16.868], [9.988, 5.913, 17.692], [3.012, 0.559, 20.402], [9.476, 2.377, 18.194], [4.476, 7.558, 21.8], [3.905, 3.791, 17.262], [6.658, 3.726, 16.318], [10.688, 0.622, 18.033], [3.007, 4.063, 20.404], [0.529, 5.808, 22.165], [8.314, 9.324, 16.561], [0.482, 0.564, 20.206], [4.478, 0.557, 21.799], [1.566, 0.54, 16.438], [1.608, 2.248, 18.474], [8.26, 0.557, 20.412], [9.941, 5.978, 15.476], [3.331, 2.31, 22.215], [3.331, 5.812, 22.22], [2.627, 4.988, 13.814], [4.926, 7.611, 15.3], [2.5, 4.653, 11.042], [5.228, 0.075, 14.91], [8.192, 2.131, 14.441], [1.897, 10.496, 13.926], [7.96, 9.342, 14.552], [3.246, 1.985, 14.473], [0.668, 2.908, 10.153], [5.913, 4.881, 14.708], [7.746, 2.97, 12.028], [8.178, 8.604, 9.806]]}, "run_times": ["melt and quench of 2 cells with the learned potential PET-MAD, 64 runs (156 atoms): 2,082 to 5,046 s each on 4 vCPUs (AMD EPYC, Intel Xeon).", "r²SCAN relaxation, 124 runs (156 atoms): 103 to 966 s each on 16 vCPUs (AMD EPYC, Intel Xeon).", "HSE06 single point, 4 runs (156 atoms): 426 to 676 s each on 16 vCPUs (AMD EPYC, Intel Xeon)."]}